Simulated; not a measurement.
{"formula": "Ba2InO3F", "space_group": "P4/nmm", "property": "point defect", "of": {"defect": "interstitial H"}, "method": {"name": "r²SCAN supercell at one k-point, searched from several starting structures in PBEsol, relaxed in VASP, given its energies by single points in our DFT code, corrected for its size, and set against HSE06's band edges", "program": "VASP 6.6.1 for the supercells' structures, with our DFT code for their energies, our DFT code for the band edges and the permittivity, and pydefect 0.10.1 for the correction", "known_error": "Hydrogen's levels were 0.07 eV from measured ones on average in eight semiconductors, though in wide gaps it came out deep where a shallow state is also seen; formation energies were 0.5 eV off for Schottky and Frenkel pairs, nearly all in halides, and a like calculation of neutral oxygen vacancies was 0.8 eV off. All those tests but the oxygen vacancies' had VASP's energies for the supercells, and not our DFT code's. The cells weren't relaxed again in our DFT code, which would usually change the energies only slightly."}, "notes": ["Charges from +1 to −1 were calculated, in a supercell of 112 atoms whose images lie 11.8 Å apart. There, at one mean-value k-point, away from Γ, VASP relaxed eleven defect structures with PBEsol, and then, with r²SCAN, the best at each charge that the defect held. A relaxation stops, often at its first step in the second functional, once it is predicted to gain under 4 meV more in the first or 8 meV in the second, and that gain is counted. One that runs out of steps may have up to 50 meV left. The size correction (after Kumagai and Oba) uses a static permittivity of 15 to 23 by axis.", "Only its likeliest places were calculated, so a lower one may have been missed. Only the nearest neighbours are listed, so longer bonds may be left out. HSE06 often makes so wide a gap too narrow, by a few tenths of an eV or, in the widest, by over 2 eV, so levels may lie further from one edge or both than is given, and one just inside the true gap may be missed. The edges' error also passes into the formation energies of charged states, and of those with a shallow or localised carrier.", "The remaining notes are on the crystal's structure and ground state.", "The gap in r²SCAN is typically 20 to 30% too narrow, by our tests."], "caution": "Some of these results are doubtful; see the notes after them.", "structure": {"origin_choice": 2, "cell": {"a": 4.178, "c": 13.923}, "sites": [["Ba", "2c", 0.25, 0.25, 0.1021], ["Ba", "2c", 0.25, 0.25, 0.3801], ["In", "2c", 0.25, 0.25, 0.7663], ["O", "2c", 0.25, 0.25, 0.9179], ["O", "4f", 0.75, 0.25, 0.2591], ["F", "2c", 0.25, 0.25, 0.5743]], "relaxed_in": "r²SCAN", "starting_structure": "a calculated one from the Materials Project"}, "values": {"host_band_gap_eV": 3.62, "stable_charges": [1, -1], "further_charges_may_be_stable": true, "transition_levels": [{"charges": "+1/-1", "above_valence_band_eV": 2.4, "below_conduction_band_eV": 1.23}], "formation_energy_with_fermi_level_at_valence_band_top_eV": {"+1": -0.83, "-1": 3.96}, "formation_energy_with_fermi_level_in_mid_gap_eV": 0.98, "growth_for_these_energies": {"favours_the_defect": "most", "chemical_potentials_from_elements_at_0_K_eV": {"H": -0.71}, "in_equilibrium_with": ["H₂ gas at 1000 K and 1 bar"]}}, "ground_state": {"method": "r²SCAN", "program": "our DFT code", "energy_above_hull_meV_per_atom": 0, "magnetic_order": "none"}, "notes_on_the_results": {"notes": ["Aligned by the mean electrostatic potential, HSE06's valence-band top lies 0.61 eV below r²SCAN's, and its conduction-band bottom 0.21 eV above r²SCAN's, whose gap is 2.80 eV with the supercell's settings. Unless it is said below, a deep level stays put while those edges move, so its depth changes by that edge's shift.", "The formation energies and levels are from single points in our DFT code with r²SCAN, at the same k-point, on the structures that VASP relaxed: the perfect cell's and the defect's at charges of +1, 0 and −1. The elements' energies are our DFT code's too, as the chemical potentials are. The structures, the spins, the orbitals that decide which states count and the trapped electron's binding are VASP's. So are r²SCAN's own gap and band edges above.", "The level (+1/−1) is where those two charges cross, but the charge 0 may be stable between them, since the search for a trapped electron found only one that has at most a quarter of its orbital on any one atom, and whose depth this method can't give. The charge of −1 may not be stable at all, since the state at a charge of 0 may lie lower.", "At a charge of +1, it has 1 O at 0.96 Å. At a charge of −1, it has 4 Ba at 2.61 Å and 4 F at 2.75 Å.", "These further numbers aren't settled. A state at a charge of 0 isn't counted, since a carrier might trap itself more deeply. If it is counted, then by r²SCAN's own states, at +1, 0 and −1, (+1/0) lies 0.23 eV inside the conduction band. A carrier in a wide orbital is counted from its band edge there, and moves with it from r²SCAN to HSE06. The energy of an electron in a wide orbital depends on the cell. At its one k-point, the perfect crystal's lowest empty level lies 0.43 eV above the conduction-band bottom. At a charge of 0 the search for a trapped electron found one that is bound by 0.09 eV, but only 16% of it lies on its leading atom. The distortion that traps the electron costs 0.75 eV, so that its light would peak at 2.77 eV.", "H₂ is taken as no richer than at 1000 K and 1 bar, and all else is at 0 K. Steam and hydrogen's other gaseous compounds are counted only as solids at 0 K, so in a crystal that hydrogen reduces easily the true formation energy is higher. With the Fermi level less than 0.83 eV above the valence-band top its energy is below zero, so it would form until it had pushed the Fermi level back."]}, "run_times": {"this_property": ["Our DFT code, r²SCAN single point (14 atoms, 36 k-points): 6 s on 4 vCPUs (AMD EPYC).", "Our DFT code, HSE06 single point with band energies (14 atoms, 36 k-points, bands at 1 k-point): 43 s on 16 vCPUs (AMD EPYC).", "Our DFT code, r²SCAN single point with band energies (14 atoms, 147 k-points, bands at 4 k-points): 11 s on 4 vCPUs (AMD EPYC).", "Our DFT code, r²SCAN DFPT Γ-point phonons, permittivity and Born charges with their ground state (14 atoms, 36 k-points, further k-points of its own for the field's response): 23 s on 16 vCPUs (AMD EPYC).", "pydefect, finite-size charge corrections, 17 runs: 2 to 3 s each on 4 vCPUs (AMD EPYC), summing to 48 s.", "Our DFT code, r²SCAN single point, 4 runs (1 k-point): from 2.1 min (113 atoms, charged cell) to 5.1 min (113 atoms, spin-polarised) on 4 vCPUs (Intel Xeon), summing to 13 min.", "Its runs, timed or not, include those on the perfect crystal, and any on an element, but not those behind its hull of competing phases."]}}